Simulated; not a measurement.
{"formula": "CuVS2", "space_group": "P6_3/mmc", "property": "magnetocrystalline anisotropy and orbital moments", "method": {"name": "r²SCAN with spin–orbit coupling, by second variation with a local stand-in for r²SCAN's exchange–correlation kernel in the spins' response", "program": "dft", "known_error": "Our tests hardly cover such a crystal, and so don't give its error."}, "notes": ["Orbital moments are means over a site's atoms, within atomic spheres, in second variation, and positive where parallel to the atom's spin.", "The finest k-mesh has 560 points, with 147 empty bands and a smearing of 0.05 eV.", "The anisotropy is for 0 K, and includes the dipolar energy. We haven't tested the orbital moments against measurements.", "The remaining notes are on the crystal's structure and ground state.", "r²SCAN can choose the wrong magnetic order, or give one to a crystal that really has none."], "caution": "Some of these results are doubtful; see the notes after them.", "values": {"anisotropy_constant_MJ_per_m3": -0.044, "anisotropy_energy_meV_per_magnetic_atom": -0.018, "easy_plane_at_right_angles_to": "c", "direction_is_clear_of_the_known_error": false, "orbital_moments_μB": {"spins along c": {"V": -0.007}, "spins along a": {"V": -0.011}}}, "structure": {"cell": {"a": 3.255, "c": 14.317}, "sites": [["Cu", "2a", 0, 0, 0], ["V", "2c", "1/3", "2/3", 0.25], ["S", "4e", 0, 0, 0.1497]], "relaxed_in": "r²SCAN", "starting_structure": "a calculated one from the Alexandria database"}, "ground_state": {"method": "r²SCAN", "program": "dft", "energy_above_hull_meV_per_atom": 134, "magnetic_order": "antiferromagnetic"}, "notes_on_the_results": {"notes": ["In the calculated order, spins are opposed in 2/3 of the V–V pairs at 3.26 Å. The real crystal's pattern can be another.", "These values may be far off, even in sign, since it is an insulator whose V has 0 of one spin's d orbitals, and none of the other's, over 80% full.", "Spin–orbit coupling is added to the collinear state by second variation. In r²SCAN the spin moments within atomic spheres are V ±0.93 μB. Without spin–orbit coupling, and on a rough k-mesh, the gap is about 0.5 eV.", "The spins come out lying in the plane at right angles to c. Along c they cost 0.0181 meV per magnetic atom more, so K = −0.044 MJ/m³. K is less than semilocal functionals usually miss by in an insulator, so which direction is easier isn't settled. The order has less symmetry than the crystal, and this is for the domain whose spins are reversed by the shortest step along [110] and kept by that along a.", "In meV per magnetic atom, the energy along a less that along c is made of −0.0164 from spin–orbit coupling in second variation and −0.0017 from the dipolar fields of every atom's moment, an anion's too (without a sample's shape). Half the change in each element's spin–orbit energy is Cu +0.0025, V −0.0219, S +0.0030. That splits what two elements cause together equally between them, and would add up to the first part if second order were exact.", "The DFT code's own check of how the spins respond is poor here, so second variation may be far off a self-consistent result.", "The remaining notes are on the crystal's structure and ground state.", "In its magnetic order, a distortion strains the crystal by up to 0.5% and shifts atoms by up to 0.06 Å, which is averaged out in the structure that is given.", "Calculated moments can open a gap as narrow as this crystal's in one that is really a metal, as r²SCAN's do in TaSe₂, though a real gap may also be wider."]}, "run_times": {"this_property": ["r²SCAN single point with force-theorem magnetic anisotropy, 2 runs (16 atoms, 70 k-points, spin-polarised): 1.8 min and 4.2 min (560-point k-mesh for the non-self-consistent bands) on 16 vCPUs (Intel Xeon).", "pymatgen, Ewald sums of magnetic dipoles: 1 s on 4 vCPUs (AMD EPYC).", "Together these used 94 vCPU-minutes."]}}